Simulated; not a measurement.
{"formula": "Ti2Mn5FeB2", "space_group": "P4/mbm", "property": "relaxed structure and formation energy", "method": {"name": "r²SCAN", "program": "dft", "known_error": "On magnetic metals in our tests, it missed measured formation enthalpies by 0.08 eV per atom and volumes by 2% on average. Its competing phases and elements may have used any of our builds. Put on one zero, their energies agreed within 0.13 meV per atom in nine of ten, but about one magnetic run in fifty ended in another state."}, "notes": ["A learned potential took the relaxation's first steps, and DFT finished it. No distortion of lower symmetry was looked for, except any that an order of spins or orbitals brings, so the crystal may be unstable against one.", "The hull is built from a list of measured and predicted phases of these elements, in the same method. Most of those were relaxed by a learned potential and then loosely by DFT, which in a few left the potential's cell as it was.", "In our tests the cohesive energies of 22 transition metals missed by 0.4 eV per atom on average, and a compound carries its elements' errors in proportion.", "The states at the Fermi level are averaged over about 0.1 eV.", "A label such as Mn1 counts that element's sites, in the structure's order.", "Our list of phases has no other structure of this formula, so none was compared.", "r²SCAN puts the magnetic metals Cr, Fe and Co too low in energy beside many of their compounds, so one that has been made can seem unstable, most of all where that element is among its competing phases. In our tests, the formation energies of CoSb, Co₂P, Zr₂Co, HfCo₂, FeGe, FeSi and Cr₃Si lay about 0.1 to 0.2 eV per atom above measured ones, but those of Pt's alloys with Cr or Fe (CrPt₃, FePt, FePt₃ and Fe₃Pt) lay about as far below.", "r²SCAN can give a metal moments that are too large, or that the real one lacks, and can choose the wrong order."], "structure": {"cell": {"a": 8.708, "c": 3.101}, "sites": [["Ti", "4g", 0.1722, 0.6722, 0], ["Mn", "2c", 0, 0.5, 0.5], ["Mn", "8j", 0.0694, 0.2131, 0.5], ["Fe", "2a", 0, 0, 0], ["B", "4g", 0.3785, 0.8785, 0]], "relaxed_in": "r²SCAN", "before_relaxation": {"source": "a calculated one from the Alexandria database", "space_group": "P4/mbm", "cell": {"a": 8.579, "c": 2.944}, "sites": [["Ti", "4g", 0.172, 0.672, 0], ["Mn", "2c", 0, 0.5, 0.5], ["Mn", "8j", 0.0681, 0.2105, 0.5], ["Fe", "2a", 0, 0, 0], ["B", "4g", 0.3755, 0.8755, 0]]}}, "values": {"formation_energy_eV_per_atom": -0.293, "energy_above_hull_meV_per_atom": 94, "cohesive_energy_eV_per_atom": 4.55, "band_gap_eV": 0.0, "states_at_fermi_level_per_eV_per_atom": 0.39, "unenhanced_sommerfeld_coefficient_mJ_per_K2_per_mol_of_atoms": 0.92, "density_g_per_cm3": 6.33, "volume_Å3_per_atom": 11.76, "magnetic_order": "ferrimagnetic", "kind_of_order_is_decided_in_this_method": true, "net_moment_μB_per_formula_unit": 13.39, "dimensions_of_bonding": 3, "is_polar": false, "nearest_neighbours_Å": {"Mn–B": 2.16, "Mn–Fe": 2.49, "Ti–B": 2.54}, "neighbours": {"Ti": "3 B (1 at 2.54 and 2 at 2.60 Å), 10 Mn (2 at 2.63, 4 at 2.76 and 4 at 2.80 Å) and 2 Ti at 3.10 Å", "Mn1": "4 B at 2.16 Å, 4 Mn at 2.57 Å and 4 Ti at 2.63 Å", "Mn2": "2 B at 2.16 Å (92° apart), 2 Fe at 2.49 Å, 4 Mn (1 at 2.57, 1 at 2.68 and 2 at 2.76 Å) and 4 Ti (2 at 2.76 and 2 at 2.80 Å)", "Fe": "8 Mn at 2.49 Å [cube]", "B": "6 Mn at 2.16 Å and 3 Ti (1 at 2.54 and 2 at 2.60 Å)"}, "shortest_distances_of_other_pairs_Å": {"Fe–Fe": 3.1, "Ti–Fe": 3.22}, "lowest_mixture_of_other_formulas": [{"formula": "Mn", "share_of_atoms": 0.45}, {"formula": "Ti2MnB2", "space_group": "P4/mbm", "share_of_atoms": 0.25, "formation_energy_eV_per_atom": -0.748, "structure_is_by_analogy": true}, {"formula": "TiB2", "space_group": "P6/mmm", "share_of_atoms": 0.15, "formation_energy_eV_per_atom": -1.115, "structure_is_from": "the Materials Project"}, {"formula": "TiFe2", "space_group": "Fd-3m", "share_of_atoms": 0.15, "formation_energy_eV_per_atom": -0.218, "structure_is_by_analogy": true}], "energy_above_that_mixture_meV_per_atom": 94}, "notes_on_the_results": {"notes": ["The formation energy is relative to ω-Ti (lower in r²SCAN than its usual form), antiferromagnetic δ-Mn (lower in r²SCAN than its usual form), ferromagnetic bcc Fe and α-rhombohedral B.", "The TiFe₂ in the mixture lies 7 meV per atom below a measured form, which is in space group P6_3/mmc (COD 1539904)."]}, "run_times": {"relaxation_and_ground_state": ["The learned potential PET-OMat, first guess at the structure, which DFT may not use (20 atoms): 8 s on 4 vCPUs (AMD EPYC).", "r²SCAN single point (20 atoms, 40 k-points, spin-polarised): 8.5 min on 4 vCPUs (Intel Xeon).", "r²SCAN single point, 3 runs (20 atoms, spin-polarised, light settings): from 41 s (224 k-points) to 59 s (180 k-points) on 16 vCPUs (Intel Xeon), summing to 2.4 min.", "r²SCAN relaxation, 4 runs (spin-polarised): from 38 s (20 atoms, 144 k-points, 6 steps) to 1.7 min (20 atoms, 162 k-points, 8 steps) on 16 vCPUs (Intel Xeon), summing to 5.0 min.", "r²SCAN single point, 2 runs (20 atoms): 30 s (224 k-points, light settings) and 31 s (40 k-points, spin-polarised) on 4 vCPUs (Intel Xeon).", "r²SCAN single point, 22 runs (spin-polarised): from 11 s (20 atoms, 224 k-points, light settings) to 2.2 min (40 atoms, 128 k-points, light settings) on 16 vCPUs, summing to 22 min.", "r²SCAN single point with band energies (20 atoms, 352 k-points, bands at 106 k-points, spin-polarised): 51 s on 16 vCPUs (Intel Xeon).", "Together these used 8.6 vCPU-hours."]}}